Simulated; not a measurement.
{"material": "amorphous Si₆₃Al₃₇ oxynitride with 43% N", "family": "silicate glasses and oxynitrides", "design": {"base": "Si", "second": "Al", "second_percent": 37, "third": null, "third_percent": 0, "fourth": null, "fourth_percent": 0, "nitrogen": 43}, "nominal_atomic_percent": {"Al": 14.84, "N": 25.76, "O": 34.14, "Si": 25.26}, "method": "The learned potential PET-MAD-S 1.6 cooled 6 melts of about 99 atoms (starting temperature 3900 to 4200 K) at 86 to 93 K/ps, with its pressure corrected to DFT's, to 45% of their starting temperature, and then to 300 K in a few ps. r²SCAN+rVV10 then relaxed each glass's atoms and volume at 0 K. Springs kept the hot anions from pairing. So fast a quench leaves more disorder than a real glass has, and the composition may really crystallise or unmix. VASP then calculated the cells in r²SCAN+rVV10 at one k-point, without spin. A cell counts as relaxed if no force is over 0.15 eV/Å. A learned potential proposes how the ions follow a strain or a field, and directions in which it slides are pinned. That can leave one cell's modulus a fifth too high. The moduli are Voigt's averages, an upper bound. Neighbours are counted within 1.32 times the cation's usual distance to its three nearest anions, and their means are over the cations. The mean bond length averages each kind of bond's median. The formation energy is from the elements' crystals and molecules, whose runs had their own cutoff and k-meshes, with no correction. The electrons' responses are plain r²SCAN's. The spectrum is of independent electrons on a finer mesh, with the empty bands raised by HSE06's shift. Tauc's line is fitted where α is 30,000 to 200,000 per cm, and no gap is given where it ends well below the cells' lowest transitions. The index is at 633 nm, from ε∞ in a finite field, with that spectrum's dispersion.", "check_against_measurements": {"summary": "Against measurements on dense films and bulk glasses of oxides and oxynitrides, this method's mean error, and its root-mean-square error in a change, were: density 1% low and 5% (45 cases); Young's modulus 18% low and 21% (29 cases); index 1% high and 3% (34 cases); dielectric constant κ 3% low and 37% (76 cases); Tauc gap 13% low and 23% (31 cases, and 1 with no value). Over amorphous materials of all sorts, they were 1% high and 2% for 50 bond lengths, and 1% high and 13% for 53 coordination numbers. No formation energy or thermal conductivity was compared.", "properties": {"density": {"bar": "met", "least_change_taken_as_resolved": "12%"}, "Young's modulus": {"bar": "missed, with an error in a change of 21% (23% among films), against a bar of 11% and 64% for predicting no change", "least_change_taken_as_resolved": "26%"}, "refractive index": {"bar": "missed, with an error in a change of 4.1% among films, against a bar of 3.5% and 19% for predicting no change", "least_change_taken_as_resolved": "7%"}, "dielectric constant κ": {"bar": "missed, with an error in a change of 37% (45% among films), against a bar of 15% and 90% for predicting no change", "least_change_taken_as_resolved": "45%"}, "Tauc gap": {"bar": "missed, with an error in a change of 23%, against a bar of 9% and 39% for predicting no change", "least_change_taken_as_resolved": "26%"}, "mean bond length": {"bar": "missed, with an error in a change of 2.7% among films, against a bar of 2% and 22% for predicting no change", "least_change_taken_as_resolved": "4%"}, "mean coordination number": {"bar": "missed, with an error in a change of 13% (15% among films), against a bar of 10% and 69% for predicting no change", "least_change_taken_as_resolved": "17%"}}}, "density_g_per_cm3": {"mean": 2.921, "standard_error": 0.019, "cells": 6}, "youngs_modulus_gpa": {"mean": 168.819, "standard_error": 4.607, "cells": 6}, "refractive_index": {"mean": 1.789, "standard_error": 0.005, "cells": 4}, "static_dielectric_constant": {"mean": 7.431, "standard_error": 0.257, "cells": 4}, "tauc_gap_ev": {"mean": 5.293, "standard_error": 0.108, "cells": 4}, "mean_coordination": {"mean": 4.117, "standard_error": 0.015, "cells": 6}, "mean_bond_length_angstrom": {"mean": 1.746, "standard_error": 0.001, "cells": 6}, "formation_energy_ev_per_atom": {"mean": -2.152, "standard_error": 0.01, "cells": 6}, "reuss_lower_bound_on_youngs_modulus_gpa": 160.008, "neighbours": {"Al": {"N": {"number": 1.841, "median_distance_angstrom": 1.87}, "O": {"number": 2.443, "median_distance_angstrom": 1.824}}, "N": {"Al": {"number": 1.052, "median_distance_angstrom": 1.87}, "Si": {"number": 2.117, "median_distance_angstrom": 1.718}}, "O": {"Al": {"number": 1.059, "median_distance_angstrom": 1.824}, "Si": {"number": 1.384, "median_distance_angstrom": 1.646}}, "Si": {"N": {"number": 2.159, "median_distance_angstrom": 1.718}, "O": {"number": 1.861, "median_distance_angstrom": 1.646}}}, "spectrum": {"note": "Near and below the gap it includes the defect states that so fast a quench leaves.", "photon_energy_ev": [4.3, 4.8, 5.3, 5.8, 6.3, 6.8, 7.3, 7.8, 8.3], "epsilon_2": [0.004, 0.019, 0.044, 0.115, 0.292, 0.574, 0.935, 1.336, 1.846]}, "notes_on_the_results": {"remarks": ["HSE06's highest filled and lowest empty levels at Γ, which may be a defect's, lie 4.85, 4.49, 4.71, 4.03 eV apart in the cells. It puts the six levels on each side of the gap 0.95 eV further apart, on average, than r²SCAN does.", "Tauc's line is fitted to the cells' mean r²SCAN spectrum of independent electrons, raised by that much, where α is 30,000 to 200,000 cm⁻¹. α first reaches 10,000 cm⁻¹ at 5.55 eV and 100,000 cm⁻¹ at 6.90 eV.", "The cells' own indices are 1.775, 1.793, 1.800, 1.786, and those cells' mean density is 2.917 g/cm³."]}, "run_times": ["melt and quench on the learned potential PET-MAD-S 1.6 (with VASP's single points, to correct its pressure), 6 runs (97 to 105 atoms): 5,355 to 7,822 s each on 4 vCPUs (AMD EPYC).", "r²SCAN+rVV10 relaxation in VASP, 6 runs (97 to 105 atoms): 153 to 787 s each on 16 vCPUs (AMD EPYC, Intel Xeon).", "r²SCAN response to a field in VASP, 4 runs (97 to 105 atoms): 560 to 1,214 s each on 16 vCPUs (AMD EPYC).", "r²SCAN+rVV10 force constants in VASP, 4 runs (97 to 105 atoms): 320 to 620 s each on 16 vCPUs (AMD EPYC, Intel Xeon).", "r²SCAN+rVV10 elastic constants in VASP, 6 runs (97 to 105 atoms): 544 to 832 s each on 16 vCPUs (AMD EPYC, Intel Xeon).", "HSE06 levels in VASP, 4 runs (97 to 105 atoms): 96 to 132 s each on 16 vCPUs (AMD EPYC).", "r²SCAN optical spectrum in VASP, 4 runs (97 to 105 atoms): 319 to 466 s each on 16 vCPUs (AMD EPYC, Intel Xeon)."]}